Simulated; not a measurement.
{"formula": "Ba8Au2Ga", "space_group": "Cm", "property": "electric field gradients and quadrupole couplings", "method": {"name": "r²SCAN", "program": "dft", "known_error": "These runs use the DFT code's usual PAW data, as the ground state did."}, "notes": ["The gradients are for atoms at rest. Vzz is the tensor's principal value of largest size. A coupling is the size of eQVzz/h, for the isotope's tabulated quadrupole moment Q (Stone, IAEA, INDC(NDS)-0833, 2021). A site's number counts its element's sites in the structure's order.", "Spin–orbit coupling is left out, which can move the gradients at and beside Au. In our tests it moved some heavy elements' by next to nothing, and Bi's in Bi₂Se₃ by over half.", "The gradients are those of the magnetic state, whose order, uneven filling of the orbitals or slight distortion can give a site a gradient or an asymmetry that the structure's symmetry forbids. Where it makes a site's atoms differ, the largest is given. An NQR line leaves out the hyperfine field of that order, which would split it.", "The remaining notes are on the crystal's structure and ground state.", "r²SCAN can give a metal moments that are too large, or that the real one lacks, and can choose the wrong order."], "caution": "Some of these results are doubtful; see the notes after them.", "values": {"sites": {"Ba1": {"Vzz_1e21_V_per_m2": -1.92, "asymmetry": 0.23, "isotope": "137Ba", "quadrupole_coupling_size_MHz": 11.0, "highest_NQR_line_MHz": 5.54}, "Ba2": {"Vzz_1e21_V_per_m2": 7.41, "asymmetry": 0.06, "isotope": "137Ba", "quadrupole_coupling_size_MHz": 42.3, "highest_NQR_line_MHz": 21.2}, "Ba3": {"Vzz_1e21_V_per_m2": -8.77, "asymmetry": 0.07, "isotope": "137Ba", "quadrupole_coupling_size_MHz": 50.1, "highest_NQR_line_MHz": 25.0}, "Ba4": {"Vzz_1e21_V_per_m2": -5.58, "asymmetry": 0.93, "isotope": "137Ba", "quadrupole_coupling_size_MHz": 31.8, "highest_NQR_line_MHz": 18.0}, "Ba5": {"Vzz_1e21_V_per_m2": -5.67, "asymmetry": 0.69, "isotope": "137Ba", "quadrupole_coupling_size_MHz": 32.3, "highest_NQR_line_MHz": 17.4}, "Au": {"Vzz_1e21_V_per_m2": -16.6, "asymmetry": 0.47, "Vzz_axis": "at 71° to its shortest bond (to Ba)", "isotope": "197Au", "quadrupole_coupling_size_MHz": 220, "highest_NQR_line_MHz": 114}, "Ga": {"Vzz_1e21_V_per_m2": 2.65, "asymmetry": 0.47, "isotope": "69Ga", "quadrupole_coupling_size_MHz": 11.0, "highest_NQR_line_MHz": 5.69}}}, "structure": {"cell": {"a": 9.991, "b": 14.013, "c": 7.933, "beta": 106.61}, "sites": [["Ba", "2a", 0, 0, 0], ["Ba", "2a", 0.276, 0, 0.5781], ["Ba", "4b", 0.1307, 0.3126, 0.7577], ["Ba", "4b", 0.3429, 0.3631, 0.3919], ["Ba", "4b", 0.4239, 0.1468, 0.1361], ["Au", "4b", 0.1415, 0.1773, 0.2982], ["Ga", "2a", 0.6586, 0, 0.0354]], "relaxed_in": "r²SCAN", "starting_structure": "a calculated one from the Alexandria database"}, "ground_state": {"method": "r²SCAN", "program": "dft", "energy_above_hull_meV_per_atom": 79, "magnetic_order": "ferrimagnetic"}, "notes_on_the_results": {"notes": ["The gradient at Au is less sure than the known error says. Those of linear gold(I) were 11 to 38% too small, and those of square-planar gold(III) up to 1.9 mm/s off, most of all where the measured one is near zero.", "At Ba1, Ba2, Ba3, Ba4, Ba5 and Ga, a coarser mesh of k-points may change the gradient by up to a quarter, or by 0.04 × 10²¹ V/m² where it is small.", "Where the asymmetry is near 1, Vzz's sign and axis say little."]}, "run_times": {"this_property": ["r²SCAN single point with electric field gradients (11 atoms, 392 k-points, spin-polarised): 11 min on 16 vCPUs (Intel Xeon).", "r²SCAN single point with electric field gradients on a coarser k-mesh as a check (11 atoms, 200 k-points, spin-polarised): 3.9 min on 16 vCPUs (Intel Xeon).", "Together these used 4.1 vCPU-hours."]}}